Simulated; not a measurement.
{"formula": "BiSc(PO4)2", "space_group": "P-3m1", "property": "band gap under pressure", "method": {"name": "r²SCAN, from cells of slightly less and more volume with the shape and atoms relaxed, at 0 K", "program": "dft", "known_error": "In our tests of r²SCAN on nine mostly stiff crystals without moments, the gap's dE/d ln V was on average 1.0 eV from the measured one and its dE/dP 7 meV per GPa, though a soft crystal's error per GPa can be many times that."}, "notes": ["The slopes leave out spin–orbit coupling, which can change them.", "The remaining notes are on the crystal's structure and ground state.", "With spin–orbit coupling a gap in r²SCAN is usually too narrow, so it needn't be nearer the real one than the gap without."], "structure": {"cell": {"a": 5.178, "c": 6.727}, "sites": [["Bi", "1a", 0, 0, 0], ["Sc", "1b", 0, 0, 0.5], ["P", "2d", "1/3", "2/3", 0.2148], ["O", "2d", "1/3", "2/3", 0.9895], ["O", "6i", 0.1716, 0.8284, 0.2932]], "relaxed_in": "r²SCAN", "starting_structure": "a calculated one from the Alexandria database"}, "values": {"gap_slope_with_pressure_meV_per_GPa": 52.9, "gap_slope_with_log_volume_eV": -6.54, "least_direct_gap_slope_with_log_volume_eV": -7.58, "hydrostatic_bulk_modulus_GPa": 124}, "ground_state": {"method": "r²SCAN", "program": "dft", "energy_above_hull_meV_per_atom": 93, "band_gap_eV": 4.08, "band_gap_with_spin_orbit_eV": 3.18, "magnetic_order": "none"}, "notes_on_the_results": {"notes": ["With 2% less and more volume (steps of 0.02 in ln V), and the shape and atoms relaxed, the pressure changes by +2.59 and −2.36 GPa, which is a bulk modulus of 124 GPa. Each 1% of volume changes a by 0.27% and c by 0.45%.", "The r²SCAN gap changes by +128 meV when squeezed and by −134 meV when stretched, so dE/d ln V is −6.54 eV and dE/dP is 52.9 meV per GPa.", "The least direct gap changes by +150 meV when squeezed and by −153 meV when stretched, so its dE/d ln V is −7.58 eV and its dE/dP is 61.3 meV per GPa.", "The remaining notes are on the crystal's structure and ground state.", "Without spin–orbit coupling, a wide gap in r²SCAN of an oxide of Bi is typically within about 10% of the measured edge of absorption."]}, "run_times": {"this_property": ["r²SCAN relaxation in a fixed cell, 5 runs (12 atoms, 288 k-points): from 6 s (2 steps) to 11 s (5 steps) on 16 vCPUs (AMD EPYC), summing to 41 s.", "r²SCAN single point with band energies, 3 runs (12 atoms, 72 k-points, bands at 24 k-points): 7 to 11 s each on 4 vCPUs (AMD EPYC), summing to 25 s.", "Together these used 13 vCPU-minutes."]}}